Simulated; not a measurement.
{"formula": "Sr2PtAu3Al4", "space_group": "P-4m2", "property": "plasma frequency and Fermi velocity", "method": {"name": "r²SCAN", "program": "The DFT code and BoltzTraP2 26.3.1", "known_error": "In our tests on 28 metals, its plasma frequencies missed the measured ones by 13% in the median and were mostly too high, most of all in the magnets Fe and FeSn, at 1.7 and 2.6 times the measured."}, "notes": ["BoltzTraP2 interpolated the bands from 654 irreducible k-points. The sums over the Fermi surface are at 300 K, without spin–orbit coupling. The plasma frequency is Drude's, unscreened. All electrons are taken to have one mean free path λ, which isn't calculated. Correlations that make electrons heavier are left out."], "values": {"plasma_frequency_eV": 4.85, "rms_fermi_velocity_1e5_m_per_s": 6.28, "resistivity_times_mean_free_path_1e-16_ohm_m2": 14.0, "lowest_plasma_frequency_eV": 3.43, "highest_plasma_frequency_eV": 5.42, "resistivity_times_mean_free_path_along_best_axis_1e-16_ohm_m2": 11.1, "resistivity_times_mean_free_path_along_worst_axis_1e-16_ohm_m2": 29.1}, "structure": {"cell": {"a": 4.474, "c": 10.429}, "sites": [["Sr", "2g", 0, 0.5, 0.2454], ["Pt", "1a", 0, 0, 0], ["Au", "1b", 0.5, 0.5, 0], ["Au", "2g", 0, 0.5, 0.6321], ["Al", "1c", 0.5, 0.5, 0.5], ["Al", "1d", 0, 0, 0.5], ["Al", "2g", 0, 0.5, 0.8826]], "relaxed_in": "r²SCAN", "starting_structure": "a calculated one from the Alexandria database"}, "ground_state": {"method": "r²SCAN", "program": "dft", "energy_above_hull_meV_per_atom": 38, "magnetic_order": "none"}, "notes_on_the_results": {"notes": ["The plasma frequency is 5.42 eV in the ab plane and 3.43 along c, with a root mean square of 4.85. On their own k-mesh, these sums have 0.48 states per eV and atom at the Fermi level.", "The resistivity times λ is 11.1 × 10⁻¹⁶ Ω m² in the ab plane and 29.1 along c, with a harmonic mean of 14.0."]}, "run_times": {"this_property": ["r²SCAN single point with band energies (10 atoms, 256 k-points, bands at 50 k-points): 29 s on 4 vCPUs (AMD EPYC).", "r²SCAN single point with band energies, 6 runs (10 atoms, 256 k-points): from 14 s (bands at 105 k-points) to 25 s (bands at 320 k-points) on 16 vCPUs (AMD EPYC), summing to 1.9 min.", "BoltzTraP2, band interpolation and Boltzmann transport, 4 runs (10 atoms, 8 bands): from 6 s (50 irreducible k-points) to 9 s (654 irreducible k-points) on 4 vCPUs (AMD EPYC), summing to 31 s.", "Together these used 35 vCPU-minutes."]}}